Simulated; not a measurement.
{"formula": "FrK2TaPo4", "space_group": "I-42m", "property": "effective masses", "method": {"name": "r²SCAN+rVV10 without spin–orbit coupling or phonons, as the bare bands' conductivity masses, averaged over each edge's carriers at 300 K", "program": "The DFT code and BoltzTraP2 26.3.1", "known_error": "Without spin–orbit coupling, masses in compounds of Tl, Pb, Bi, Po or At can be far off, and in our tests on two lead chalcogenides were about four times the measured ones or more."}, "notes": ["A carrier's mass is the harmonic mean over directions.", "The distance to the next band is the least at one k-point, among the states within 0.1 eV of the edge.", "Spin–orbit coupling on its heavy atoms can change the masses markedly.", "Coordinates of k are in the reciprocal axes of the conventional cell.", "The remaining notes are on the crystal's structure and ground state.", "One compound that might be among its lowest competing phases, Ta₂₁Po₁₃ (structure by analogy, space group P6mm, with 136 atoms in its primitive cell), went uncalculated, so the energy above the hull may be too low.", "Nearly all the compounds of Fr and Po from which the hull is built are copies of like elements' compounds, so a missing competing phase is likelier than usual.", "The ground state's two gaps alone don't show whether spin–orbit coupling has inverted the bands.", "Without spin–orbit coupling, the gap in r²SCAN+rVV10 of a compound of Pb, Bi or Po can be far wider than the real one, as it is in PbTe and Bi₂Te₃.", "With spin–orbit coupling a gap in r²SCAN+rVV10 is usually too narrow, unless the bands are inverted, so it needn't be nearer the real one than the gap without."], "structure": {"cell": {"a": 8.624, "c": 9.443}, "sites": [["Fr", "2a", 0, 0, 0], ["K", "4c", 0, 0.5, 0], ["Ta", "2b", 0, 0, 0.5], ["Po", "8i", 0.1815, 0.1815, 0.3342]], "relaxed_in": "r²SCAN+rVV10", "starting_structure": "a guess, made by putting other elements into another crystal's structure, with its cell estimated from like compounds, by learned potentials and a fit to DFT's volumes"}, "values": {"electron_mass_mₑ": 0.85, "electron_masses_by_direction_mₑ": {"in the ab plane": 1.1, "along c": 0.61}, "electron_density_of_states_mass_mₑ": 0.9, "effective_density_of_conduction_states_at_300_K_per_cm3": 2.1e+19, "conduction_bottom_at": "zone-boundary point k = (0, 0, 1)", "distance_to_the_next_conduction_band_eV": 0.01, "hole_mass_mₑ": 0.71, "hole_masses_by_direction_mₑ": {"in the ab plane": 0.75, "along c": 0.63}, "hole_density_of_states_mass_mₑ": 0.65, "effective_density_of_valence_states_at_300_K_per_cm3": 1.3e+19, "valence_top_at": "zone-boundary point k = (0, 0, 1)", "distance_to_the_next_valence_band_eV": 0.18}, "ground_state": {"method": "r²SCAN+rVV10", "program": "dft", "energy_above_hull_meV_per_atom": 27, "magnetic_order": "none"}, "run_times": {"this_property": ["r²SCAN+rVV10 single point with band energies, 2 runs (8 atoms, 3×3×3 k-mesh): 36 s (bands at 10 k-points) and 59 s (bands at 27 k-points) on 4 vCPUs (Intel Xeon).", "r²SCAN+rVV10 single point with band energies, 4 runs (8 atoms, 3×3×3 k-mesh): from 12 s (bands at 88 k-points) to 88 s (bands at 320 k-points) on 16 vCPUs, summing to 3.9 min.", "BoltzTraP2, band interpolation and Boltzmann transport (8 atoms, 5 bands, 188 irreducible k-points): 10 s on 4 vCPUs (AMD EPYC).", "Together these used 69 vCPU-minutes."]}}